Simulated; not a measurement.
{"formula": "Cr2O5", "space_group": "P-1", "property": "refractive index and optical absorption", "method": {"name": "r²SCAN+U+rVV10 by independent particles, moved to HSE06's gap, without excitons, local fields, phonons or spin–orbit coupling", "program": "dft", "known_error": "We have no test on magnets, and in our tests on 54 other crystals with direct gaps over 1.2 eV, it missed the refractive index measured below the gap by 3% on average."}, "notes": ["The onsets share the error of HSE06's gap. In our tests on 44 magnetic insulators of 3d metals, HSE06 missed the measured gap, mostly an edge of absorption, by 0.7 eV on average, and was usually too wide.", "The remaining notes are on the crystal's structure and ground state.", "r²SCAN+U+rVV10 can choose the wrong magnetic order, or give one to a crystal that really has none."], "caution": "Some of these results are doubtful; see the notes after them.", "structure": {"cell": {"a": 4.702, "b": 6.168, "c": 6.477, "alpha": 77.2, "beta": 88.82, "gamma": 87.67}, "sites": [["Cr", "2i", 0.3702, 0.1917, 0.3385], ["Cr", "2i", 0.3898, 0.7302, 0.1803], ["O", "2i", 0.058, 0.7409, 0.1756], ["O", "2i", 0.0424, 0.2064, 0.3601], ["O", "2i", 0.4914, 0.885, 0.3773], ["O", "2i", 0.5007, 0.4634, 0.3084], ["O", "2i", 0.4378, 0.206, 0.0571]], "relaxed_in": "r²SCAN+U+rVV10 (U = 1 eV on Cr)", "starting_structure": "a guess, made by putting other elements into another crystal's structure, and relaxing or resizing it with learned potentials"}, "values": {"refractive_index_at_long_wavelengths": 2.31, "electronic_permittivity": 5.34, "refractive_index_at_589_nm": 2.53, "refractive_index_at_589_nm_by_polarisation": {"at 43° from b": 2.42, "at 44° from a": 2.48, "at 32° from c": 2.7}, "birefringence_at_long_wavelengths": 0.232, "birefringence_at_589_nm": 0.281, "abbe_number": null, "onset_of_direct_absorption_at_1_per_μm_eV": 2.4, "onset_above_band_gap_eV": 0.0, "onset_of_direct_absorption_at_10_per_μm_eV": 2.63, "direct_absorption_at_589_nm_per_μm": 0, "efficiency_of_an_ideal_solar_cell_0.5_μm_thick_by_direct_absorption_percent": 14.3}, "ground_state": {"method": "r²SCAN+U+rVV10", "program": "dft", "energy_above_hull_meV_per_atom": 169, "magnetic_order": "antiferromagnetic"}, "notes_on_the_results": {"notes": ["Every transition is moved up by 1.46 eV, which makes the least direct gap 2.40 eV, as in HSE06. That is also its band gap.", "The transition across r²SCAN+U+rVV10's least direct gap is weak: its Kane energy 2|p|²/m is 0.07 eV, as a mean over polarisations. No transition at that point up to 3.0 eV higher has a mean Kane energy of 1 eV.", "Some polarisation reaches 1 per μm at 2.40 eV, and at 2.51 eV all of them do, a spread of 0.11 eV. The first polarisation lies at 37° from c and the last nearly perpendicular to the ac plane, 89° apart.", "Up to 9 eV, the mean ε₂, smoothed by 0.1 eV, has 5 peaks, of which the lowest in energy and the most prominent are 2.5 at 2.8 eV, 3.4 at 3.7 eV, 5.8 at 5.7 eV and 5.9 at 8.1 eV.", "The mean index rises by 0.3640 from 656 to 486 nm, for an Abbe number of 4.2, which doesn't count, since the crystal absorbs at or near those wavelengths.", "Sunlight (AM1.5G) offers 7.5 mA/cm² above the band gap of 2.40 eV, of which a film 500 nm thick on a mirror, with no reflection at its front, absorbs 7.4. With only the radiative loss of a perfect absorber with that gap, a film's efficiency would be 14.3%. That is as uncertain as the absorption near the edge.", "The shift exceeds the gap that it corrects, so the strength of the absorption near the edge is uncertain. Where that absorption is strong, the index is uncertain too, even at long wavelengths. In a magnet one shift for all transitions is crude, and those within an ion's own shell, which colour many such crystals, are missing. Local fields would lower the index and the absorption most for light polarised perpendicular to its layers. In our tests on four layered semiconductors, that index less the one within the layers was 0.2 to 0.6 too high, so a large birefringence may be half the real one, and a small one many times too small or of the wrong sign.", "The remaining notes are on the crystal's structure and ground state.", "The crystal's relaxation moved far from the starting structure.", "Another structure of this formula, one from the Materials Project in space group Pmmn, lies 58 meV per atom below the crystal.", "In our tests on oxides of tetravalent or pentavalent Cr, so narrow a gap in r²SCAN with a U was typically a quarter of HSE06's. So it may be several times too narrow, though the only one that we could set against measurement was too wide."]}, "run_times": {"this_property": ["HSE06 single point with band energies (28 atoms, 24 k-points, bands at 5 k-points, spin-polarised): 1.8 min on 16 vCPUs (Intel Xeon).", "r²SCAN+U+rVV10 single point with independent-particle optics (28 atoms, 120 k-points, 60-point k-mesh for the optics, 237 bands, k·p interpolation between the k-points, spin-polarised): 2.7 min on 16 vCPUs (Intel Xeon).", "r²SCAN+U+rVV10 single point with independent-particle optics (28 atoms, 120 k-points, 1 k-point for the optics, 76 empty bands, spin-polarised): 1.9 min on 16 vCPUs (Intel Xeon).", "Together these used 1.7 vCPU-hours."]}}